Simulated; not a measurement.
{"formula": "Ir3Ge2P2", "space_group": "P2_1/c", "property": "optical response and colour of a metal", "method": {"name": "r²SCAN", "program": "dft", "known_error": "In our tests on 21 metals, its reflectance near 633 nm missed the measured one by 4 percentage points in the median, but by 19 to 28 in copper, TiN and AuAl₂, and in an earlier test by 38 in VN."}, "notes": ["The spectrum is that of independent particles, without local fields or spin–orbit coupling. The free electrons' damping isn't calculated, but taken as 0.1 eV. The transitions between bands are smeared by 0.1 eV, and their lifetimes, which would smooth peaks and dips, are left out.", "A reflectance is a flat surface's at normal incidence, and the colour is that of its mirror reflection in daylight. They and ε are means over polarisations. The film is free-standing and has that mean ε, and the sunlight is AM1.5G. The sphere is far smaller than the wavelength, and a value for a range is a mean over photon energy.", "The lowest plasmon is taken as the first energy at which ε₁ rises through zero with an ε₂ under 2, or under 5 if that zero is sharp. The strongest peak of energy loss can lie far higher. Over 8 eV ε₁ often grazes zero, so the plasmon can be many eV wide, and another zero could have counted. Its energy hasn't been tested against measurement."], "values": {"unscreened_plasma_energy_of_free_electrons_eV": 3.19, "least_unscreened_plasma_energy_over_polarisations_eV": 2.46, "polarisation_of_plasmon_and_onset": "in the direction in which the crystal conducts best", "lowest_plasmon_eV": 21.9, "interband_onset_eV": null, "reflectance_percent": {"450 nm": 47, "550 nm": 46, "633 nm": 45, "650 nm": 45}, "permittivity_at_633_nm": {"ε1": 9.0, "ε2": 16}, "interband_ε2": {"0.5 eV": 21, "0.75 eV": 24, "1 eV": 27, "1.25 eV": 25, "1.5 eV": 18, "2 eV": 16, "3 eV": 15, "5 eV": 12}, "colour_CIELAB": {"L*": 74, "a*": 0, "b*": -1, "C*": 1}, "sunlight_absorbed_by_an_opaque_piece_percent": 51, "daylight_through_a_10_nm_film_percent": 26, "width_of_hyperbolic_range_eV": 0.0, "absorption_of_a_small_sphere_in_water_um2_per_um3": {"400 to 700 nm": 11, "700 to 1350 nm": 5.1}, "mean_interband_ε2_from_800_to_2500_nm": 23}, "structure": {"cell": {"a": 6.33, "b": 6.326, "c": 6.271, "beta": 112.39}, "sites": [["Ir", "2a", 0, 0, 0], ["Ir", "4e", 0.3102, 0.0152, 0.7858], ["Ge", "4e", 0.1258, 0.6478, 0.8994], ["P", "4e", 0.36, 0.1629, 0.1535]], "relaxed_in": "r²SCAN", "starting_structure": "a calculated one from the Alexandria database"}, "ground_state": {"method": "r²SCAN", "program": "dft", "energy_above_hull_meV_per_atom": 96, "magnetic_order": "none"}, "notes_on_the_results": {"notes": ["The free electrons' plasma energy is 3.19 eV (3.6 at 40° from a, 3.4 along b and 2.5 at 18° from c). The plasmon is given for light polarised in the direction in which the crystal conducts best. That polarisation's ε₁ first rises through zero at 0.62 eV, but with an ε₂ of 22 that is too damped to count as a plasmon. The lowest zero that is sharp, or has little loss, is the plasmon at 21.90 eV.", "Up to 8 eV, the mean ε₂ of the transitions between bands has a local peak of 27 at 1.0 eV. For light polarised in the direction in which the crystal conducts best, the ε₂ of the transitions between bands is already over 1 at 0.3 eV, the lowest energy that is looked at, so no onset is given. A clear window, in which it stays under 1 just above the plasmon, is looked for only where the plasmon lies under 5 eV.", "At 633 nm, by axis, ε is 6.3 + 21i along b, 8.2 + 15i at 6° from a and 13 + 13i nearly perpendicular to the ab plane. Depending on the polarisation, the reflectance runs from 39 to 51%, a contrast of 12 points.", "The absorption of a small sphere of it in water has no strong, clear peak between 0.5 and 5 eV, but rises to 39 μm² per μm³ by 5 eV. The sphere's plasmon needs ε₁ near −3.5 and a small ε₂.", "From 4.97 eV to 5.93 eV, ε₁ is negative for one polarisation and positive for another, and that is the widest of several such stretches. But to count as hyperbolic it has to be larger in size than ε₂ in both, and no such range is 0.05 eV wide. Within that stretch it comes nearest at 5.34 eV, where ε is −1.4 + 11i along b and 1.6 + 12i at 32° from c."]}, "run_times": {"this_property": ["r²SCAN single point with independent-particle optics (14 atoms, 280 k-points, 140-point k-mesh for the optics, 190 bands, k·p interpolation between the k-points): 55 s on 16 vCPUs (AMD EPYC)."]}}